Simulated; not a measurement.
{"material": "amorphous SiO₂/largely crystalline HfO₂ with an oxide layer of 75% Ba and 25% Dy", "family": "dipole layers between amorphous silica and largely crystalline hafnia", "design": {"dopant": "Ba", "codopant": "Dy", "share": 25}, "added_cations_1e14_per_cm2": {"Ba": 5.44, "Dy": 1.81}, "method": "Learned potentials made this structure. NEP89 quenched the two films, and PET-MAD relaxed them, and then, with every mass set to 25 u, melted the middle of the stack at 5000 K, held it at 3200 K for 4.5 ps, cooled it to 1400 K in 9 ps and then to 100 K, and relaxed it. r²SCAN in our DFT code at 500 eV (PAW, Γ point, dipole correction) then relaxed it for up to 12 steps, towards 0.12 eV/Å. Atoms tagged 0 stayed where the potentials put them, and those tagged 2 moved as one body. The undoped stacks' and crystalline oxides' values were calculated beforehand in our DFT code, with the same PAW files. A threshold shift is the vacuum step of a blank, which is the same stack with a layer of HfO₂, less this stack's. The learned potential is poor for open 4f shells, so it melted Y in place of Dy, and only the DFT relaxation tells the two apart. There Dy is trivalent, with its 4f electrons held in the core, so their levels are left out of the gap.", "check_against_measurements": "This method missed its check: for six elements, differences between mean shifts were 0.32 V off, where 0.25 was allowed and predicting no change gives 0.44. That supports a large change's direction, and not its size. The other quantities are unchecked. No measured shift was compared for Ba. Measured with Dy alone, in other stacks: about −0.25 V from a 1 nm cap, of which an unknown share reached the interface (Van Elshocht et al., Journal of Vacuum Science and Technology B 27, 209, 2009).", "limits": "There is no silicon channel, gate metal or fixed charge, and the layer was put at the interface by hand. The potentials have no explicit long-range electrostatics. PET-MAD's energies favour large dipoles more than r²SCAN's do, so it probably exaggerates differences between layers. The slab's free faces can set its gap. The melt's height is fixed by an assumed volume for each oxide, which the added thickness mostly repeats.", "note": "This is one small glass. Its step scatters from glass to glass by 0.6 to 1.2 V, depending on the layer, so only the mean of many is a prediction. A state's shares are as our DFT code divides it among the atoms, and another division would give other shares.", "caution": "Some of these results are doubtful; see the notes after them.", "zero_of_the_shifts": "The blank only adds HfO₂ to HfO₂, which should shift nothing, yet its vacuum step lies 0.26 ± 0.05 V from that of the stack with no layer, for an unknown cause. So the zero of these shifts is unsure by about that much, and those from the blank were mostly more negative than the measured ones.", "threshold_shift_of_all_cells_V": {"mean": -1.202, "standard_error": 0.08, "cells": 128, "mean_from_the_stack_with_no_layer": -0.937}, "r2SCAN": {"vacuum_step_hafnia_less_silica_eV": -1.41, "slab_gap_eV": 4.129, "highest_filled_state_shares": {"O": 0.94, "Si": 0.0, "Hf": 0.04, "Ba": 0.01, "Dy": 0.01}, "lowest_empty_state_shares": {"O": 0.39, "Si": 0.0, "Hf": 0.61, "Ba": 0.0, "Dy": 0.0}, "threshold_shift_V": -0.534, "largest_force_left_eV_per_angstrom": 0.043, "dopants": {"Ba": {"effective_coordination_number": 4.79, "oxygen_bond_angstrom": 2.676, "share_of_its_oxygens_on_Si": 0.76, "share_of_its_oxygens_on_Hf": 0.32}, "Dy": {"effective_coordination_number": 5.65, "oxygen_bond_angstrom": 2.25, "share_of_its_oxygens_on_Si": 0.1, "share_of_its_oxygens_on_Hf": 0.9}}, "Si_O_Si_bridges": 42, "oxygens_on_one_Si": 12, "O_O_bonds": 0}, "structure_from_the_learned_potentials": {"cell_angstrom": [10.5, 10.5, 30.0], "elements": "O O O O O Si Si O Si Si Si Si O O O O O O Si O O O Si O Si Si O Si Si O O O O O O Si O O O O Si O O O O Si Si Si O O O Si Si Si O O O O O O O Si O O O Si O O Si Si O O Hf Hf O Hf Hf O Hf O O O O O Hf O O O O Hf O O Hf Hf Hf Hf Hf O Hf O O Hf Hf O O O O O O O O Hf O O Hf O Hf O O O O O Hf O O Hf O O O O O Hf O O O O Hf O Hf O O O Hf O Ba Ba Ba Dy O Dy O O Ba O O Ba O O O Ba O", "tags": "11100010101011010011110001001100010111001110101101010011110111000111000021212112221112111112212111112221211122222222222121111112212221112112122211111111111111111", "positions_angstrom": [[9.269, 9.865, 10.587], [1.028, 8.045, 9.54], [0.006, 8.589, 12.472], [3.056, 2.138, 5.457], [9.836, 2.84, 7.75], [6.588, 8.017, 8.706], [9.098, 9.222, 12.036], [6.633, 6.939, 7.502], [2.621, 8.258, 9.452], [5.746, 5.693, 7.014], [3.546, 3.067, 14.35], [9.728, 3.36, 6.195], [0.62, 1.654, 9.82], [3.969, 1.802, 13.347], [7.892, 8.933, 8.552], [0.057, 1.848, 12.302], [4.562, 0.267, 6.624], [6.863, 2.815, 7.69], [7.872, 6.78, 11.172], [2.076, 3.286, 11.387], [4.827, 0.909, 10.898], [6.647, 7.17, 10.103], [1.737, 2.535, 6.291], [1.404, 1.349, 7.367], [3.181, 6.99, 6.87], [0.409, 6.589, 10.003], [0.522, 5.616, 8.699], [4.098, 9.515, 7.491], [9.912, 1.028, 13.557], [4.431, 9.802, 12.776], [2.936, 9.624, 8.642], [5.341, 8.984, 8.38], [10.031, 4.957, 6.32], [2.384, 8.588, 13.442], [1.696, 6.51, 6.469], [1.341, 1.893, 11.244], [3.358, 8.207, 10.893], [2.321, 0.622, 11.62], [3.284, 7.019, 8.504], [5.412, 4.876, 8.376], [3.848, 0.716, 12.158], [6.869, 1.972, 12.257], [7.658, 5.468, 12.03], [1.871, 3.975, 7.059], [4.591, 4.254, 14.06], [6.883, 3.196, 6.095], [0.859, 8.912, 13.821], [4.686, 2.301, 17.18], [3.531, 8.483, 6.368], [8.906, 6.079, 17.1], [0.426, 2.668, 5.335], [3.68, 8.352, 12.502], [5.512, 3.273, 8.49], [0.095, 1.511, 8.322], [9.323, 6.728, 10.39], [7.916, 8.139, 12.123], [1.329, 6.027, 11.176], [4.462, 7.076, 12.986], [6.562, 4.777, 5.966], [7.23, 0.781, 9.796], [8.762, 10.432, 13.09], [8.412, 10.276, 9.289], [9.449, 0.382, 8.224], [4.343, 6.039, 6.29], [8.344, 2.953, 5.487], [6.283, 1.641, 10.831], [5.751, 3.022, 10.052], [2.01, 3.51, 14.37], [0.892, 5.282, 7.16], [4.426, 1.811, 6.248], [4.299, 2.592, 7.671], [5.72, 2.302, 5.4], [7.432, 1.786, 24.235], [0.42, 2.736, 20.479], [2.18, 0.643, 24.655], [0.607, 8.069, 20.641], [3.932, 1.793, 24.235], [5.69, 9.475, 21.028], [7.618, 7.669, 17.24], [2.176, 5.897, 24.663], [0.429, 3.046, 22.656], [9.18, 8.336, 24.604], [5.509, 1.684, 20.499], [2.4, 6.973, 20.473], [3.864, 2.98, 20.505], [5.684, 0.643, 24.658], [0.669, 9.267, 19.121], [5.409, 6.912, 20.311], [1.898, 10.2, 17.122], [7.502, 2.681, 20.523], [9.155, 9.037, 17.32], [0.427, 5.572, 22.848], [3.927, 7.047, 24.232], [2.174, 0.201, 19.049], [9.18, 9.704, 23.126], [5.837, 5.14, 18.968], [7.171, 8.037, 20.57], [0.107, 6.566, 19.449], [9.199, 5.181, 18.867], [3.834, 4.597, 19.186], [9.177, 5.895, 24.665], [0.429, 1.789, 24.236], [5.681, 9.708, 23.13], [5.758, 4.165, 20.958], [5.679, 5.899, 24.662], [2.203, 9.478, 21.031], [9.249, 1.607, 20.827], [2.068, 4.205, 21.003], [7.432, 0.321, 22.837], [5.679, 3.085, 24.61], [9.18, 3.081, 24.618], [2.179, 9.71, 23.126], [2.176, 8.338, 24.598], [0.428, 8.298, 22.645], [7.43, 7.044, 24.235], [0.428, 0.325, 22.84], [9.179, 4.454, 23.143], [7.439, 3.044, 22.656], [5.676, 8.339, 24.604], [3.966, 9.566, 19.026], [3.93, 8.299, 22.646], [9.244, 4.193, 20.911], [1.995, 5.484, 19.14], [5.908, 6.498, 17.57], [0.463, 7.945, 15.001], [5.713, 0.274, 19.038], [6.988, 9.094, 18.836], [7.434, 8.293, 22.648], [3.928, 5.571, 22.849], [2.265, 1.695, 20.59], [3.933, 0.325, 22.842], [5.679, 4.459, 23.14], [2.181, 3.084, 24.61], [5.435, 3.698, 17.384], [0.439, 1.382, 18.829], [0.498, 4.057, 18.765], [0.428, 7.046, 24.232], [2.209, 6.542, 17.494], [3.964, 8.269, 20.568], [9.178, 0.638, 24.656], [9.126, 8.98, 20.87], [7.431, 5.571, 22.848], [2.176, 4.457, 23.139], [3.931, 3.046, 22.653], [4.291, 6.551, 15.624], [7.128, 3.875, 13.861], [6.497, 10.377, 14.651], [0.732, 8.246, 17.094], [3.748, 1.85, 18.5], [9.197, 10.456, 19.103], [9.318, 2.064, 14.607], [0.6, 0.033, 14.166], [3.937, 5.182, 11.204], [6.689, 8.208, 15.639], [7.478, 1.242, 19.035], [0.313, 4.629, 12.888], [5.619, 0.952, 17.06], [7.555, 3.957, 18.926], [3.742, 2.367, 15.848], [0.981, 1.973, 16.312], [7.81, 6.525, 19.495]]}, "structure_after_r2SCAN": {"cell_angstrom": [10.5, 10.5, 30.0], "elements": "O O O O O Si Si O Si Si Si Si O O O O O O Si O O O Si O Si Si O Si Si O O O O O O Si O O O O Si O O O O Si Si Si O O O Si Si Si O O O O O O O Si O O O Si O O Si Si O O Hf Hf O Hf Hf O Hf O O O O O Hf O O O O Hf O O Hf Hf Hf Hf Hf O Hf O O Hf Hf O O O O O O O O Hf O O Hf O Hf O O O O O Hf O O Hf O O O O O Hf O O O O Hf O Hf O O O Hf O Ba Ba Ba Dy O Dy O O Ba O O Ba O O O Ba O", "tags": "11100010101011010011110001001100010111001110101101010011110111000111000021212112221112111112212111112221211122222222222121111112212221112112122211111111111111111", "positions_angstrom": [[9.178, 9.894, 10.607], [1.003, 8.005, 9.557], [-0.042, 8.555, 12.391], [3.056, 2.138, 5.457], [9.836, 2.84, 7.75], [6.588, 8.017, 8.706], [9.036, 9.192, 12.022], [6.633, 6.939, 7.502], [2.587, 8.246, 9.438], [5.746, 5.693, 7.014], [3.591, 2.692, 14.446], [9.728, 3.36, 6.195], [0.621, 1.626, 9.823], [4.003, 1.611, 13.268], [7.892, 8.933, 8.552], [0.119, 1.599, 12.333], [4.562, 0.267, 6.624], [6.863, 2.815, 7.69], [7.824, 6.739, 11.166], [2.069, 3.15, 11.456], [4.912, 0.74, 10.885], [6.608, 7.177, 10.103], [1.737, 2.535, 6.291], [1.404, 1.349, 7.367], [3.181, 6.99, 6.87], [0.345, 6.558, 10.027], [0.522, 5.616, 8.699], [4.098, 9.515, 7.491], [9.914, 0.87, 13.605], [4.435, 9.582, 12.725], [2.936, 9.624, 8.642], [5.341, 8.984, 8.38], [10.031, 4.957, 6.32], [2.325, 8.518, 13.423], [1.696, 6.51, 6.469], [1.366, 1.744, 11.253], [3.303, 8.092, 10.877], [2.376, 0.469, 11.521], [3.284, 7.019, 8.504], [5.412, 4.876, 8.376], [3.893, 0.52, 12.101], [6.939, 1.957, 12.171], [7.608, 5.428, 12.011], [1.871, 3.975, 7.059], [4.691, 3.857, 14.402], [6.883, 3.196, 6.095], [0.779, 8.702, 13.785], [4.497, 1.471, 17.172], [3.531, 8.483, 6.368], [8.814, 5.277, 17.014], [0.426, 2.668, 5.335], [3.591, 8.177, 12.49], [5.512, 3.273, 8.49], [0.095, 1.511, 8.322], [9.252, 6.751, 10.341], [7.855, 8.104, 12.138], [1.197, 5.933, 11.22], [4.278, 6.837, 12.966], [6.562, 4.777, 5.966], [7.208, 0.814, 9.683], [8.697, 10.34, 13.148], [8.39, 10.288, 9.265], [9.449, 0.382, 8.224], [4.343, 6.039, 6.29], [8.344, 2.953, 5.487], [6.291, 1.601, 10.789], [5.661, 2.97, 10.048], [2.084, 3.233, 14.493], [0.892, 5.282, 7.16], [4.426, 1.811, 6.248], [4.299, 2.592, 7.671], [5.72, 2.302, 5.4], [7.273, 0.922, 24.167], [0.254, 1.906, 20.421], [2.021, -0.222, 24.586], [0.456, 7.255, 20.566], [3.773, 0.928, 24.166], [5.551, 8.642, 20.952], [7.495, 6.846, 17.191], [2.018, 5.032, 24.594], [0.27, 2.181, 22.588], [9.02, 7.471, 24.536], [5.303, 0.849, 20.383], [2.262, 6.172, 20.36], [3.675, 2.172, 20.413], [5.525, -0.222, 24.59], [0.527, 8.427, 19.021], [5.262, 6.103, 20.228], [1.752, 9.461, 17.038], [7.342, 1.851, 20.444], [9.004, 8.242, 17.232], [0.268, 4.707, 22.78], [3.768, 6.182, 24.164], [2.013, -0.603, 18.971], [9.021, 8.839, 23.058], [5.684, 4.312, 18.905], [7.029, 7.194, 20.505], [-0.072, 5.67, 19.534], [9.061, 4.354, 18.791], [3.655, 3.843, 19.127], [9.018, 5.03, 24.597], [0.27, 0.924, 24.167], [5.522, 8.843, 23.061], [5.598, 3.318, 20.879], [5.52, 5.034, 24.594], [2.052, 8.648, 20.966], [9.08, 0.767, 20.762], [1.893, 3.376, 20.924], [7.273, -0.544, 22.769], [5.52, 2.22, 24.541], [9.021, 2.216, 24.55], [2.02, 8.845, 23.058], [2.017, 7.473, 24.53], [0.27, 7.433, 22.577], [7.271, 6.179, 24.166], [0.27, -0.54, 22.772], [9.02, 3.589, 23.075], [7.28, 2.179, 22.588], [5.517, 7.474, 24.536], [3.81, 8.753, 18.958], [3.771, 7.434, 22.578], [9.092, 3.341, 20.846], [1.817, 4.696, 19.052], [5.782, 5.656, 17.481], [0.382, 7.547, 14.798], [5.591, -0.599, 19.005], [6.868, 8.251, 18.771], [7.275, 7.428, 22.58], [3.769, 4.706, 22.781], [2.096, 0.865, 20.55], [3.774, -0.54, 22.774], [5.52, 3.594, 23.072], [2.022, 2.219, 24.542], [5.33, 2.774, 17.527], [0.27, 0.566, 18.782], [0.351, 3.229, 18.66], [0.269, 6.181, 24.164], [1.942, 5.788, 17.419], [3.808, 7.451, 20.504], [9.019, -0.227, 24.588], [8.977, 8.16, 20.798], [7.272, 4.706, 22.78], [2.018, 3.592, 23.07], [3.772, 2.182, 22.584], [4.113, 6.099, 15.61], [7.172, 3.738, 13.874], [6.459, 9.617, 14.613], [0.585, 7.57, 16.937], [3.413, 1.114, 18.39], [9.058, 9.638, 19.036], [9.43, 1.976, 14.631], [0.493, -0.22, 14.271], [3.765, 5.106, 11.006], [6.581, 7.42, 15.588], [7.322, 0.413, 18.957], [0.392, 4.414, 13.056], [5.357, 0.078, 17.054], [7.441, 3.143, 18.873], [3.676, 1.695, 15.784], [0.984, 1.527, 16.397], [7.677, 5.712, 19.402]]}, "notes_on_the_results": {"known_limit": "Where our DFT code holds a lanthanide's 4f shell in the core, it uses pslibrary's PAW files with an added f projector. That projector was set by agreement with VASP, so a repeat in VASP isn't wholly independent. "}, "run_times": ["melt and quench of 2 cells with the learned potential PET-MAD, 64 runs (161 atoms): 2,192 to 5,043 s each on 4 vCPUs (AMD EPYC, Intel Xeon).", "r²SCAN relaxation in our DFT code, 128 runs (161 atoms): 113 to 1,314 s each on 16 vCPUs (AMD EPYC, Intel Xeon).", "HSE06 single point in our DFT code, 4 runs (161 atoms): 537 to 1,134 s each on 16 vCPUs (AMD EPYC, Intel Xeon)."]}